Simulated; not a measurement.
{"formula": "K3Ac2BiSe6", "space_group": "C2/m", "property": "band gap", "method": {"name": "HSE06, without phonons or spin–orbit coupling, but for the values that name the coupling", "program": "dft", "known_error": "In our tests on 56 compounds of Tl, Pb or Bi, HSE06 without spin–orbit coupling missed the measured gap by 0.5 eV on average, and was usually too wide."}, "notes": ["HSE06's band edges were sought on its k-mesh, at points where the ground state's bands lie at or near their edges, and where its own levels pointed to a narrower gap. So a place that symmetry doesn't fix is usually taken from those bands, and is only rough.", "The change that spin–orbit coupling makes to the gap is from HSE06 made self-consistent with it.", "In our tests on 16 gaps under 4 eV, HSE06 with the coupling was 0.2 eV narrower than measured on average, and it can be 1 eV narrower in an ionic crystal.", "Coordinates of k are in the reciprocal axes of the conventional cell."], "values": {"band_gap_eV": 3.54, "gap_type": "indirect", "valence_top_at": "near k = (0.22, 0, 0)", "conduction_bottom_at": "zone-boundary point k = (0.5, 0.5, −0.5)", "least_direct_gap_eV": 3.63, "least_direct_gap_at": "near k = (0, 0.67, 0)", "band_gap_with_spin_orbit_eV": 2.76, "least_direct_gap_with_spin_orbit_eV": 2.81}, "structure": {"cell": {"a": 7.715, "b": 13.362, "c": 8.024, "beta": 108.72}, "sites": [["K", "2a", 0, 0, 0], ["K", "4g", 0, 0.3337, 0], ["Bi", "2d", 0, 0.5, 0.5], ["Ac", "4h", 0, 0.1667, 0.5], ["Se", "4i", 0.2518, 0, 0.7196], ["Se", "8j", 0.2344, 0.3392, 0.7206]], "relaxed_in": "r²SCAN+rVV10", "starting_structure": "a calculated one from the Alexandria database"}, "ground_state": {"method": "r²SCAN+rVV10", "program": "dft", "energy_above_hull_meV_per_atom": 6, "band_gap_eV": 3.13, "band_gap_with_spin_orbit_eV": 2.39, "magnetic_order": "none"}, "run_times": {"this_property": ["HSE06 single point with band energies, 2 runs (12 atoms): 40 s (12 k-points, bands at 5 k-points) and 44 s (18 k-points, bands at 8 k-points) on 32 vCPUs (Intel Xeon).", "HSE06+SOC single point with band energies (12 atoms, 12 k-points, bands at 5 k-points): 11 min on 32 vCPUs (Intel Xeon).", "Together these used 6.8 vCPU-hours."]}}